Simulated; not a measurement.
{"formula": "RbInSb", "space_group": "C2/m", "property": "electric field gradients and quadrupole couplings", "method": {"name": "r²SCAN+rVV10", "program": "dft", "known_error": "In our tests on 74 crystals, 83 quadrupole couplings of various elements lay typically 10% from the measured ones, and within 25% four times in five, though small ones can be far off."}, "notes": ["The gradients are for atoms at rest. Vzz is the tensor's principal value of largest size. A coupling is the size of eQVzz/h, for the isotope's tabulated quadrupole moment Q (Stone, IAEA, INDC(NDS)-0833, 2021).", "Spin–orbit coupling is left out, which can move the gradients at and beside In and Sb. In our tests it moved some heavy elements' by next to nothing, and Bi's in Bi₂Se₃ by over half."], "caution": "Some of these results are doubtful; see the notes after them.", "values": {"sites": {"Rb": {"Vzz_1e21_V_per_m2": 1.27, "asymmetry": 0.18, "isotope": "87Rb", "quadrupole_coupling_size_MHz": 4.09, "highest_NQR_line_MHz": 2.05}, "In": {"Vzz_1e21_V_per_m2": 4.57, "asymmetry": 0.96, "isotope": "115In", "quadrupole_coupling_size_MHz": 85.4, "highest_NQR_line_MHz": 13.1}, "Sb": {"Vzz_1e21_V_per_m2": -10.5, "asymmetry": 0.05, "Vzz_axis": "at 60° to its shortest bond (to In)", "isotope": "121Sb", "quadrupole_coupling_size_MHz": 138, "highest_NQR_line_MHz": 41.2}}}, "structure": {"cell": {"a": 12.128, "b": 4.599, "c": 8.803, "beta": 121.42}, "sites": [["Rb", "4i", 0.0616, 0, 0.3499], ["In", "4i", 0.3625, 0, 0.9554], ["Sb", "4i", 0.2976, 0, 0.2369]], "relaxed_in": "r²SCAN+rVV10", "starting_structure": "a calculated one from the Open Quantum Materials Database"}, "ground_state": {"method": "r²SCAN+rVV10", "program": "dft", "energy_above_hull_meV_per_atom": 0, "magnetic_order": "none"}, "notes_on_the_results": {"notes": ["By Löwdin's projections, Sb's p orbital along the axis of Vzz holds 1.42 electrons, and the two across it 1.24 each on average. These counts move charge from anions to cations, so they compare only between sites with like neighbours, and to about 0.03 electron. In our tests an imbalance of under 0.2 electron followed the gradient poorly.", "Where the asymmetry is near 1, Vzz's sign and axis say little.", "The remaining notes are on the crystal's structure and ground state.", "In r²SCAN+rVV10, a gap as narrow as this crystal's is often half the real one, or less."]}, "run_times": {"this_property": ["r²SCAN+rVV10 single point with electric field gradients (6 atoms, 192 k-points): 19 s on 4 vCPUs (Intel Xeon).", "r²SCAN+rVV10 single point (6 atoms, 192 k-points): 33 s on 4 vCPUs (Intel Xeon).", "Together these used 3.5 vCPU-minutes."]}}